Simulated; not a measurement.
{"formula": "Pb2BrF3", "space_group": "C2/m", "property": "Bader charges", "method": {"name": "r²SCAN, with Bader's analysis of the density", "program": "our DFT code", "known_error": "In our tests on over 100 crystals, our DFT code's and VASP's mean charges of an element differed by 0.01 e in the median, and by about 0.3 e at most, in perchlorates, where our DFT code's match a calculation with all the electrons."}, "notes": ["A Bader charge is not an oxidation state: in a salt it's usually smaller, and in an alloy it also counts how the atoms share the space.", "Our own script averages the atoms' charges, and gives any maximum of the density on a bond between two like atoms of a non-metal or metalloid to those atoms.", "The values leave out spin–orbit coupling.", "The remaining notes are on the crystal's structure and ground state.", "Without spin–orbit coupling, the gap in r²SCAN of a halide of Tl or Pb is typically about 10% too narrow.", "With spin–orbit coupling a gap in r²SCAN is usually too narrow, so it needn't be nearer the real one than the gap without."], "caution": "The crystal's structure or ground state is in some doubt; see the notes after the results.", "values": {"mean_charges_e": {"Pb": 1.53, "Br": -0.71, "F": -0.78}, "mean_basin_volumes_Å3": {"Pb": 22.4, "Br": 37.6, "F": 13.5}}, "structure": {"cell": {"a": 16.726, "b": 4.313, "c": 7.861, "beta": 119.78}, "sites": [["Pb", "4i", 0.0211, 0, 0.2735], ["Pb", "4i", 0.2953, 0, 0.765], ["Br", "4i", 0.3571, 0, 0.2588], ["F", "4i", 0.0908, 0, 0.05], ["F", "4i", 0.1933, 0, 0.4206], ["F", "4i", 0.4387, 0, 0.7748]], "relaxed_in": "r²SCAN", "starting_structure": "a calculated one from the Alexandria database"}, "ground_state": {"method": "r²SCAN", "program": "our DFT code", "energy_above_hull_meV_per_atom": 16, "magnetic_order": "none"}, "notes_on_the_results": {"notes": ["The remaining notes are on the crystal's structure and ground state.", "Started from a learned potential's guess instead, DFT relaxes the crystal into another form, with space group C2/m and 20.29 Å³ per atom, which is 4 meV per atom lower."]}, "run_times": {"this_property": ["Our DFT code, r²SCAN single point with Bader charges (12 atoms, 160 k-points): 29 s on 4 vCPUs (Intel Xeon)."]}}